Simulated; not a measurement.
{"formula": "LiYF4", "space_group": "I4_1/a", "property": "the optical frequencies, with the atoms that move in each", "method": {"name": "lattice dynamics at Γ, starting from the crystal as relaxed in vdW-DF2", "program": "VASP 6.6.1", "run_in": "vdW-DF2", "as_run": ["VASP calculated the vibrations at Γ from displacements in vdW-DF2, for the relaxed crystal."], "in_general": "The harmonic frequencies at the zone centre of the primitive cell are calculated in the ground state's own method and magnetic order, for a metal or an insulator. They leave out the longitudinal shift, anharmonicity and the rest of the zone, so they can't show that a crystal is stable. Against 15 or more crystals' measurements, r²SCAN's and HSE06's highest frequency was typically 2 or 3% off, more if soft. Our DFT code gives the force constants, or VASP the forces on displaced atoms, from which our own scripts take them. The scripts impose the crystal's symmetry and the acoustic sum rule, and find the modes."}, "notes": ["VASP calculated the vibrations at Γ from displacements in vdW-DF2, for the relaxed crystal."], "structure": {"origin_choice": 2, "cell": {"a": 5.25, "c": 10.959}, "sites": [["Li", "4a", 0, 0.25, 0.125], ["Y", "4b", 0, 0.25, 0.625], ["F", "16f", 0.1627, 0.0299, 0.7947]], "relaxed_in": "vdW-DF2", "starting_structure": "a measured one from the Crystallography Open Database"}, "values": {"lowest_optical_vibration_at_Γ_in_cm⁻¹": 143, "highest_vibration_at_Γ_without_the_longitudinal_shift_in_cm⁻¹": 452}, "notes_on_the_results": {"notes": ["Optical vibrations at Γ in cm⁻¹, each with the element that has the largest share of its kinetic energy: 143 (×2, 88% F), 149 (×2, 60% F), 150 (100% F), 174 (56% F), 189 (×2, 53% Y), 200 (83% F), 229 (100% F), 235 (50% Y), 235 (46% F), 243 (100% F), 275 (×2, 79% F), 304 (×2, 97% F), 308 (×2, 78% F), 309 (75% F), 346 (100% F), 350 (65% Li), 352 (92% F), 356 (×2, 69% F), 359 (88% F), 411 (100% F), 421 (63% Li), 423 (100% F), 431 (×2, 89% Li), 452 (×2, 69% Li). In a polar crystal these are the transverse frequencies.", "Each element's frequency in cm⁻¹, if one of its atoms moved in every primitive cell, all in step, with the other atoms held, as a root mean square over sites and directions: Li 392, Y 201 and F 288. The root mean square of all the frequencies at Γ, with the three acoustic ones as zero, is 296 cm⁻¹."]}, "run_times": {"this_calculation": ["VASP, vdW-DF2 forces in one displaced cell for Γ phonons, 14 runs (12 atoms, 75 k-points): 92 s to 3.8 min each on 16 vCPUs, summing to 32 min."]}}